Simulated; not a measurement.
{"formula": "Sr2Cu2O5", "space_group": "Pbam", "property": "effective masses", "method": {"name": "HSE06 with spin–orbit coupling and without phonons, as the bare bands' conductivity masses, averaged over each edge's carriers at 300 K", "program": "dft"}, "notes": ["Coordinates of k are in the reciprocal axes of the conventional cell."], "caution": "Some of these results are doubtful; see the notes after them.", "structure": {"cell": {"a": 5.481, "b": 10.898, "c": 3.695}, "sites": [["Sr", "4g", 0.2169, 0.1348, 0], ["Cu", "4h", 0.2437, 0.3782, 0.5], ["O", "2b", 0, 0, 0.5], ["O", "4g", 0.2023, 0.4027, 0], ["O", "4h", 0.0104, 0.7321, 0.5]], "relaxed_in": "r²SCAN", "starting_structure": "a calculated one from the Materials Project"}, "values": {"electron_mass_mₑ": 0.39, "electron_mass_in_the_lightest_direction_mₑ": 0.17, "electron_mass_in_the_heaviest_direction_mₑ": 1.1, "electron_density_of_states_mass_mₑ": 0.52, "effective_density_of_conduction_states_at_300_K_per_cm3": 9.4e+18, "hole_mass_mₑ": 1.1, "hole_mass_in_the_lightest_direction_mₑ": 0.77, "hole_mass_in_the_heaviest_direction_mₑ": 1.9, "hole_density_of_states_mass_mₑ": 1.8, "effective_density_of_valence_states_at_300_K_per_cm3": 5.8e+19}, "ground_state": {"method": "r²SCAN", "program": "dft", "energy_above_hull_meV_per_atom": 55, "magnetic_order": "none"}, "notes_on_the_results": {"notes": ["Electrons at 300 K, from the DFT code's levels in HSE06, with spin–orbit coupling. The sums are on a k-mesh of 6,656 points, which is filled where there are carriers. HSE06's levels were found at 71 distinct points, and give a gap of 0.29 eV. The electrons lie in one valley at Γ.", "Over all their valleys, the conductivity mass is 0.17 mₑ along c, 1.01 along b and 1.10 along a, with a harmonic mean of 0.39. The density-of-states mass is 0.52 mₑ, and so the complexity factor is 1.6, which is that mass over the conductivity mass's harmonic mean in all three directions, both unrounded, to the power 3/2. Among the calculated states within 0.1 eV of the edge, the next band lies at least 0.40 eV higher at the same wavevector.", "The least direct gap is only 0.53 eV. Light masses often go nearly as that gap, and then share HSE06's error in it. Their mean at 300 K can be well above the mass at the edge itself.", "Holes at 300 K, from the DFT code's levels in HSE06, with spin–orbit coupling. The sums are on a k-mesh of 3,520 points, which is filled where there are carriers. HSE06's levels were found at 184 distinct points, and give a gap of 0.29 eV. The holes lie in two valleys near k = (0, 0, 0.18). Another maximum is 0.23 eV further from the gap, in two valleys near k = (0, 0.17, 0.5).", "Over all their valleys, the conductivity mass is 0.77 mₑ along a, 1.11 along c and 1.92 along b, with a harmonic mean of 1.11. The density-of-states mass is 1.75 mₑ, and so the complexity factor is 2.0, which is that mass over the conductivity mass's harmonic mean in all three directions, both unrounded, to the power 3/2. Among the calculated states within 0.1 eV of the edge, the next band lies at least 0.11 eV lower at the same wavevector.", "The remaining notes are on the crystal's structure and ground state.", "Learned potentials relaxed some other structures of this formula and put them higher, and DFT didn't calculate them, so one may still be lower.", "By the formula's charges, there are holes on its Cu or its anions, which r²SCAN may spread too far. So the real crystal may have moments or a gap, as most other salts with such holes do in our calculations."], "on_the_method": {"known_error": "We have no test on so narrow a gap, and in our tests on 15 crystals without moments and with gaps over 1 eV, HSE06's electron masses were typically 10% from the measured ones, while holes' are less sure."}}, "run_times": {"this_property": ["HSE06 single point with band energies, 2 runs (18 atoms, 64 k-points): 92 s (bands at 6 k-points) and 1.8 min (bands at 4 k-points) on 16 vCPUs (AMD EPYC).", "HSE06 single point (18 atoms, 64 k-points): 89 s on 16 vCPUs (Intel Xeon).", "r²SCAN single point with band energies, 2 runs (18 atoms, 30 k-points, bands at 46 k-points): 25 s each on 4 vCPUs (Intel Xeon).", "HSE06+SOC single point with band energies, 42 runs (18 atoms, 32 k-points): from 4.6 min (bands at 1 k-point) to 24 min (bands at 8 k-points) on 32 vCPUs, summing to 6.7 h.", "Together these used 215 vCPU-hours."]}}